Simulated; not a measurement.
{"formula": "Mn3Ta2O8", "space_group": "I4_1/a", "property": "Bader charges", "method": {"name": "r²SCAN+U (U = 1.7 eV on Mn), with Bader's analysis of the density", "program": "our DFT code", "known_error": "In our tests on over 100 crystals, our DFT code's and VASP's mean charges of an element differed by 0.01 e in the median, and by about 0.3 e at most, in perchlorates, where our DFT code's match a calculation with all the electrons."}, "notes": ["Sites are numbered by element in the order of the structure's list, and are given only where an element's atoms differ by 0.05 e or more.", "A Bader charge is not an oxidation state: in a salt it's usually smaller, and in an alloy it also counts how the atoms share the space.", "Our own script averages the atoms' charges, and gives any maximum of the density on a bond between two like atoms of a non-metal or metalloid to those atoms.", "The values leave out spin–orbit coupling.", "The remaining notes are on the crystal's structure and ground state.", "A real form can lie above another if it is made at high pressure or temperature. DFT can also misrank two forms, as r²SCAN puts rutile above anatase, and hcp Co above bcc.", "In our tests on oxides of divalent Mn or Ni, the gap in r²SCAN with a U was mostly too narrow, by up to 1.8 eV.", "r²SCAN+U can choose the wrong magnetic order, or give one to a crystal that really has none."], "caution": "The crystal's structure or ground state is in some doubt; see the notes after the results.", "values": {"mean_charges_e": {"Mn": 1.55, "Ta": 3.02, "O": -1.34}, "charges_of_unlike_sites_e": {"Mn1": 1.51, "Mn2": 1.56, "Mn3": 1.56}, "mean_basin_volumes_Å3": {"Mn": 10.7, "Ta": 9.1, "O": 13.2}}, "structure": {"origin_choice": 2, "cell": {"a": 11.274, "c": 9.83}, "sites": [["Mn", "4a", 0, 0.25, 0.125], ["Mn", "4b", 0, 0.25, 0.625], ["Mn", "16f", 0.1156, 0.0443, 0.4065], ["Ta", "16f", 0.0762, 0.0549, 0.8705], ["O", "16f", 0.0374, 0.3968, 0.0194], ["O", "16f", 0.0504, 0.3785, 0.466], ["O", "16f", 0.062, 0.4472, 0.7534], ["O", "16f", 0.1777, 0.4609, 0.2454]], "relaxed_in": "r²SCAN+U (U = 1.7 eV on Mn)", "starting_structure": "a measured one from the Crystallography Open Database"}, "ground_state": {"method": "r²SCAN+U", "program": "our DFT code", "energy_above_hull_meV_per_atom": 24, "magnetic_order": "antiferromagnetic"}, "notes_on_the_results": {"notes": ["The remaining notes are on the crystal's structure and ground state.", "Another structure of this formula, one built by analogy with a form of Zn₂MnTa₂O₈, in space group C2/c, lies 19 meV per atom below the crystal."]}, "run_times": {"this_property": ["Our DFT code, r²SCAN+U single point with Bader charges (52 atoms, 4×4×4 k-mesh, spin-polarised): 2.2 min on 16 vCPUs (AMD EPYC)."]}}